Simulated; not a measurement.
{"formula": "Sr8RhPd2", "space_group": "C2/m", "property": "Bader charges", "method": {"name": "r²SCAN+rVV10, with Bader's analysis of the density", "program": "our DFT code", "known_error": "In our tests on over 100 crystals, our DFT code's and VASP's mean charges of an element differed by 0.01 e in the median, and by about 0.3 e at most, in perchlorates, where our DFT code's match a calculation with all the electrons."}, "notes": ["Sites are numbered by element in the order of the structure's list, and are given only where an element's atoms differ by 0.05 e or more.", "A Bader charge is not an oxidation state: in a salt it's usually smaller, and in an alloy it also counts how the atoms share the space.", "Our own script averages the atoms' charges, and gives any maximum of the density on a bond between two like atoms of a non-metal or metalloid to those atoms.", "Electrons between the atoms, as in an electride, count as an atom's unless the density has a maximum there."], "values": {"mean_charges_e": {"Sr": 0.81, "Rh": -2.51, "Pd": -1.99}, "charges_of_unlike_sites_e": {"Sr1": 0.84, "Sr2": 0.7, "Sr3": 0.85}, "mean_basin_volumes_Å3": {"Sr": 37.8, "Rh": 55.1, "Pd": 48.2}}, "structure": {"cell": {"a": 14.239, "b": 7.857, "c": 8.109, "beta": 90.43}, "sites": [["Sr", "4i", 0.1963, 0, 0.8839], ["Sr", "4i", 0.2874, 0, 0.3978], ["Sr", "8j", 0.0366, 0.2413, 0.256], ["Rh", "2a", 0, 0, 0], ["Pd", "4i", 0.0964, 0, 0.5472]], "relaxed_in": "r²SCAN+rVV10", "starting_structure": "a calculated one from the Alexandria database"}, "ground_state": {"method": "r²SCAN+rVV10", "program": "our DFT code", "energy_above_hull_meV_per_atom": 83, "magnetic_order": "none"}, "run_times": {"this_property": ["Our DFT code, r²SCAN+rVV10 single point with Bader charges (11 atoms, 200 k-points): 24 s on 16 vCPUs (AMD EPYC)."]}}